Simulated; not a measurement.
{"formula": "Li2HgAlF8", "space_group": "Cmmm", "property": "effective masses", "method": {"name": "r²SCAN without spin–orbit coupling or phonons, as the bare bands' conductivity masses, averaged over each edge's carriers at 300 K", "program": "The DFT code and BoltzTraP2 26.3.1"}, "notes": ["A carrier's mass is the harmonic mean over directions.", "The distance to the next band is the least at one k-point, among the states within 0.1 eV of the edge.", "Spin–orbit coupling on its heavy atoms can change the masses markedly.", "The moments are held in their order, which a real crystal may have lost at 300 K. Another order, even of nearly the same energy, can halve or double a heavy mass.", "The remaining notes are on the crystal's structure and ground state.", "r²SCAN can choose the wrong magnetic order, or give one to a crystal that really has none."], "caution": "Some of these results are doubtful; see the notes after them.", "values": {"electron_mass_mₑ": 4.8, "electron_masses_by_direction_mₑ": {"along a": 2.6, "along c": 4.6, "along b": 38}, "electron_density_of_states_mass_mₑ": 11, "effective_density_of_conduction_states_at_300_K_per_cm3": 8.9e+20, "distance_to_the_next_conduction_band_of_its_spin_eV": 4.27, "hole_mass_mₑ": 1.5, "hole_masses_by_direction_mₑ": {"along a": 0.54, "along c": 8.7, "along b": 22}, "hole_density_of_states_mass_mₑ": 9.8, "effective_density_of_valence_states_at_300_K_per_cm3": 7.6e+20, "distance_to_the_next_valence_band_of_its_spin_eV": 0.08}, "structure": {"cell": {"a": 6.368, "b": 6.497, "c": 6.444}, "sites": [["Li", "4k", 0, 0, 0.2884], ["Hg", "2b", 0.5, 0, 0], ["Al", "2c", 0.5, 0, 0.5], ["F", "4g", 0.1827, 0, 0], ["F", "4h", 0.2204, 0, 0.5], ["F", "8n", 0, 0.306, 0.2929]], "relaxed_in": "r²SCAN", "starting_structure": "a calculated one from the Alexandria database"}, "ground_state": {"method": "r²SCAN", "program": "dft", "energy_above_hull_meV_per_atom": 29, "magnetic_order": "antiferromagnetic"}, "notes_on_the_results": {"notes": ["The gap of these bands, 0.62 eV, is well under HSE06's, 1.87, so their edges may be other states than the real ones, or have other shapes.", "The magnetic cell is twice as large as the crystal's primitive cell. That folds the bands, so the next band can be the same one, brought from another wavevector.", "The remaining notes are on the crystal's structure and ground state.", "Where a spin is spread over several atoms, as here, the gap in r²SCAN was typically about half of HSE06's in our tests."], "on_the_method": {"known_error": "We have no test on magnets or on bands as narrow as its electrons', whose masses depend strongly on the functional, and whose real carriers often hop as small polarons."}}, "run_times": {"this_property": ["r²SCAN single point with band energies, 6 runs (24 atoms, 128 k-points, spin-polarised): from 11 s (bands at 2 k-points) to 66 s (bands at 288 k-points) on 16 vCPUs (Intel Xeon), summing to 3.7 min.", "BoltzTraP2, band interpolation and Boltzmann transport (24 atoms, 10 bands, 577 irreducible k-points): 11 s on 4 vCPUs (AMD EPYC).", "Together these used 60 vCPU-minutes."]}}